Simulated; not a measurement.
{"formula": "Ca6Ge2N", "space_group": "P2_1/c", "property": "magnetic ground state among collinear orders", "method": {"name": "r²SCAN", "program": "dft", "known_error": "On insulators without a U in our tests, it told rightly whether a magnet has a net moment or is an antiferromagnet in 124 of 135, missed measured ordered moments by 0.4 μB on average, and gave an order to 9 of 22 that really have none. Its competing phases and elements may have used any of our builds. Put on one zero, their energies agreed within 0.13 meV per atom in nine of ten, but about one magnetic run in fifty ended in another state."}, "notes": ["The moments are spins alone, and a site's is that within a sphere whose radius is about 0.4 of its atom's shortest bond.", "A label such as Ca1 counts that element's sites, in the structure's order."], "caution": "Some of these results are doubtful; see the notes after them.", "structure": {"cell": {"a": 6.815, "b": 7.091, "c": 11.819, "beta": 124.87}, "sites": [["Ca", "4e", 0.159, 0.0199, 0.2377], ["Ca", "4e", 0.2256, 0.7171, 0.0413], ["Ca", "4e", 0.3262, 0.186, 0.0418], ["Ge", "4e", 0.2641, 0.0568, 0.7493], ["N", "2a", 0, 0, 0]], "relaxed_in": "r²SCAN", "starting_structure": "a calculated one from the Alexandria database"}, "values": {"magnetic_order": "antiferromagnetic", "kind_of_order_is_decided_in_this_method": true, "net_moment_μB_per_formula_unit": 0.0, "site_moments_μB": {"Ca1": [0.01, -0.01], "Ca2": [0.02, -0.02], "Ca3": [0.02, -0.02], "Ge": [0.02, -0.02]}, "list_of_orders": [{"order": "spins opposed in half of the Ca3–Ge pairs at 3.00 Å, none of the Ca1–Ge pairs at 3.02 Å, none of the Ca2–Ge pairs at 3.02 Å, half of the Ca1–Ge pairs at 3.07 Å, none of the Ca1–Ca1 pairs at 4.73 Å, all of the Ca3–Ca3 pairs at 4.76 Å, all of the Ca2–Ca2 pairs at 4.80 Å and half at 6.72 Å", "energy_meV_per_magnetic_atom": -1.5}, {"order": "the ground state's order (spins opposed in none of the Ca3–Ge pairs at 3.00 Å, all of the Ca1–Ge pairs at 3.02 Å, none of the Ca2–Ge pairs at 3.02 Å, none of the Ca1–Ge pairs at 3.07 Å, all of the Ca1–Ca1 pairs at 4.73 Å, all of the Ca3–Ca3 pairs at 4.76 Å, all of the Ca2–Ca2 pairs at 4.80 Å and all at 6.72 Å)", "energy_meV_per_magnetic_atom": -1.3}, {"order": "spins opposed in none of the Ca3–Ge pairs at 3.00 Å, none of the Ca1–Ge pairs at 3.02 Å, all of the Ca2–Ge pairs at 3.02 Å, none of the Ca1–Ge pairs at 3.07 Å, all of the Ca1–Ca1 pairs at 4.73 Å, all of the Ca3–Ca3 pairs at 4.76 Å, all of the Ca2–Ca2 pairs at 4.80 Å and none at 6.72 Å", "energy_meV_per_magnetic_atom": -1.3}, {"order": "parallel spins", "energy_meV_per_magnetic_atom": 0}]}, "ground_state": {"method": "r²SCAN", "program": "dft", "energy_above_hull_meV_per_atom": 0}, "notes_on_the_results": {"notes": ["By their coarse meshes of k-points, the list's energies can be several meV off.", "Spins are parallel out to 3.00 Å, and opposed in all of the Ca1–Ge pairs at 3.02 Å and in none of the Ca2–Ge pairs at 3.02 Å. Each spin is spread over several atoms or lies between them. The spin density's absolute value adds up to 0.97 μB per formula unit, and the moments within atomic spheres, without their signs, to 0.13. The state that counts as parallel spins has a net moment of 1.00 μB per formula unit.", "This is the lowest state found from 26 collinear starts. The list's distances and energies, per Ca or Ge atom, are from rougher runs with fewer k-points, on the structure relaxed from parallel spins. With the full k-points, and relaxed only where that promised a gain, this state lies 0.7 meV per Ca or Ge atom below parallel spins. Relaxing this order promised next to no gain, so its structure is the one to which the parallel start relaxed. Most of the moment lies outside the spheres of the atoms that count as magnetic, so these energies aren't couplings between those atoms' spins. The list leaves out the starts that lost their opposed spins, or that were compared only on other k-points, and some higher states. With the full k-points, the start that is lowest in the list ends 0.2 meV per Ca or Ge atom above this order, before either is relaxed. On the structure relaxed from parallel spins, this order lies 0.7 meV per Ca or Ge atom below them with the full k-points, and 0.7 below them with a finer mesh.", "Another opposed order of its spins, which wasn't relaxed, may lie as low, and would have somewhat different moments and bands."]}}